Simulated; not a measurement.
{"about": "The threshold displacement energy is the least kinetic energy that one atom of a crystal has to be given for a defect to be left behind. It decides which ions and electrons damage the crystal in plasma etching, ion implantation and electron microscopy, and it depends strongly on the direction of the kick.", "case": "N off the threefold axes, bonded to 3 Si, in Si3N4 (β-Si₃N₄ structure), kicked in one direction (about 3° off [−1 0 1 0], 55° from pointing at a bonded neighbour)", "series": ["Displacing N off the threefold axes, bonded to 3 Si, in Si3N4 (β-Si₃N₄ structure), as the kick's direction (indexed in hexagonal axes) changes", "Displacing an atom X off the threefold axes, bonded to 3 A, in crystals A3X4 of the β-Si₃N₄ structure, with the kick's direction fixed (about 3° off [−1 0 1 0], 55° from pointing at a bonded neighbour), as the crystal changes"], "method": "Born–Oppenheimer molecular dynamics in r²SCAN, in VASP (plane waves to 400 eV, the PAW files Si_GW, N_GW_new, the Γ point alone, no spin, and Gaussian smearing of 0.1 eV), in a cell of 182 atoms at the lattice constants of r²SCAN. One atom of the relaxed crystal is given the kick, and our own velocity Verlet integrator moves the atoms on VASP's forces. Friction on the half of the atoms that lie farthest from the kick stands in for the rest of the crystal. A trajectory ends once every atom is back on a site of its own element, though not necessarily its first one, or once the damage has stopped changing. What is left is then relaxed, and counts as damage if an atom is still out of place and the cell lies over 0.5 eV above the perfect one. The kick is raised in strides of 20%, or more while no atom gets far, and the first stride that leaves damage is halved. Where an atom first went over 1.8 bonds and came back, at under two thirds of the threshold, the kicks 9.5% on either side are tried too.", "limits": "The nuclei are classical and start at rest, with no thermal or zero-point motion, which would blur the threshold. The electrons stay in their lowest state without spin, so excited states and doping play no part. The cell as a whole is neutral, though a vacancy and an interstitial in it can take opposite charges. Damage counts as lasting if it's still there at the end, however small the barrier to its healing, so much of it may not survive at room temperature. A stronger kick doesn't always leave more damage, and a narrow window of damage can be missed between the kicks that were tried, or below them.", "tests_of_the_method": "The cell's size, the friction and the rules for ending a trajectory were tested without DFT, on 180 thresholds in eight classical models of Si, diamond, SiC, GaN, CdTe, quartz and MgO, against longer runs in cells of about 4,000 atoms with no friction, and with the damage relaxed in both. Of the thresholds for any damage, 60% were the same and 86% within 20%, but 8% differed by over a factor of 1.5, and those for a vacancy and an interstitial did about as well. In the same models a search in steps of 9.5% found a lower window of damage in a tenth of the cases, a median 30% lower. The PAW files' errors at short range are from two free atoms' energy in r²SCAN, in VASP at 400 eV, less that with all electrons, in PySCF. Of 24 relaxed vacancy–interstitial pairs that were drawn at random (in Al2O3, AlN, GaAs, Ge, MgO, Si3N4, SiC, SiGe, SiO2), and run for 0.5 ps at about 250 K, 24 lasted. ", "lab_check": "In crystals of this sort these thresholds haven't been checked against measurements. In oxides, the same method's least thresholds for O came out 60% and 72% under two measured ones.", "crystal_in_r²SCAN": {"name": "Si3N4 (β-Si₃N₄ structure)", "axes_in_which_directions_are_indexed_Å": {"a": [7.602, 0.0, 0.0], "b": [-3.801, 6.584, 0.0], "c": [0.0, 0.0, 2.905]}, "volume_per_atom_Å³": 10.39, "masses_Da": {"Si": 28.08, "N": 14.01}, "shortest_distance_between_the_supercell's_images_Å": 13.2, "the_struck_atom's_bonds_Å": {"Si": [1.73, 1.74, 1.74]}, "the_struck_atom's_Bader_charge": -2.31, "mean_Bader_charges": {"Si": 3.08, "N": -2.31}}, "direction": {"name": "about 3° off [−1 0 1 0], 55° from pointing at a bonded neighbour", "unit_vector": [-0.877, -0.477, -0.046], "atoms_near_its_line": [{"element": "Si", "ahead_Å": 0.99, "aside_Å": 1.43}, {"element": "N", "ahead_Å": 4.13, "aside_Å": 0.5}, {"element": "Si", "ahead_Å": 4.87, "aside_Å": 1.13}]}, "threshold_displacement_energy_in_r²SCAN": {"for_any_lasting_damage": {"eV": 16.4, "between_eV": [15.7, 17.2]}, "for_a_vacancy_and_an_interstitial": {"eV": 16.4, "between_eV": [15.7, 17.2]}, "about": "Each is the middle of the two kicks that it lies between. The second needs an empty site: one that is left over when as many sites as possible are each given an atom of their own, within 0.8 of their shortest bond, or 0.65 for an atom of another element that has a nearer site. The second is usually sought up to three times the first, or 153 eV. The first also counts switched bonds and swapped atoms, if they cost over 0.5 eV. Either counts damage among any of the crystal's elements, and not only the struck one."}, "kicks_tried_in_r²SCAN": [{"kick_eV": 11.9, "outcome": "no damage: the crystal healed", "farthest_move_of_the_struck_atom_Å": 1.76, "most_kinetic_energy_of_another_atom_eV": 0.7, "fs": 75, "steps": 44, "drift_in_energy_as_percent_of_the_kick": 1.3}, {"kick_eV": 14.3, "outcome": "no damage: the crystal healed", "farthest_move_of_the_struck_atom_Å": 2.15, "most_kinetic_energy_of_another_atom_eV": 0.8, "fs": 115, "steps": 67, "drift_in_energy_as_percent_of_the_kick": 1.9}, {"kick_eV": 15.7, "outcome": "no damage: the crystal healed", "farthest_move_of_the_struck_atom_Å": 2.86, "most_kinetic_energy_of_another_atom_eV": 0.8, "fs": 160, "steps": 94, "drift_in_energy_as_percent_of_the_kick": 1.8}, {"kick_eV": 17.2, "outcome": "damage (empty sites: 1 N; atoms between sites or sharing one: 1 N)", "farthest_move_of_the_struck_atom_Å": 3.95, "most_kinetic_energy_of_another_atom_eV": 0.9, "stored_energy_eV": 10.36, "fs": 265, "steps": 98, "drift_in_energy_as_percent_of_the_kick": 2.3}], "course_of_the_weakest_damaging_kick_in_r²SCAN": {"kick_eV": 17.2, "columns": ["fs", "the struck atom's distance from its site, Å", "its kinetic energy, eV", "the cell's potential energy, eV"], "rows": [[2.96, 0.45, 15.38, 1.81], [3.73, 0.56, 14.51, 2.65], [5.35, 0.78, 12.79, 4.24], [7.97, 1.1, 10.64, 6.03], [11.92, 1.53, 7.44, 8.87], [18.21, 2.06, 4.01, 11.86], [26.73, 2.6, 2.45, 13.4], [39.31, 3.23, 1.45, 14.3], [60.37, 3.15, 0.21, 14.12], [88.11, 3.79, 0.85, 13.4], [130.75, 3.95, 0.2, 13.95], [195.06, 3.29, 0.08, 13.21]], "highest_potential_energy": {"eV": 14.68, "as_percent_of_the_kick": 85, "fs": 67.3, "the_struck_atom's_distance_from_its_site_Å": 3.14}, "most_kinetic_energy_of_another_atom": {"element": "N", "eV": 0.88, "fs": 57.1}, "closest_approaches_Å": {"N–N": 1.32, "N–Si": 1.48, "Si–Si": 2.65}, "error_of_the_PAW_files_for_two_free_atoms_that_close_as_percent_of_the_kick": {"N–N": 0.2, "N–Si": 0.2}}, "what_it_leaves_in_r²SCAN": {"kick_eV": 17.2, "the_struck_atom_ends": "between sites, 3.3 Å from its start", "empty_sites": [{"element": "N", "from_the_struck_atom's_site_Å": 0.0}], "atoms_out_of_place": 1, "those_atoms": [{"atom": "the struck N (number 8)", "moved_Å": 3.3, "nearest_site": "N", "from_that_site_Å": 1.27, "from_the_nearest_empty_site_or_its_periodic_image_Å": 3.3, "neighbours_Å": [["N", 1.63], ["Si", 1.75], ["Si", 1.8]]}], "atoms_that_took_a_like_atom's_site": 0, "stored_energy_eV": 10.36, "stored_as_percent_of_the_kick": 60}, "energies_by_method": {"about": "Single points in VASP, without spin, on the r²SCAN structures from the kick of 17.2 eV, each less the perfect cell's energy in the same method. They show how far the methods agree on the energies behind the threshold, and aren't thresholds themselves.", "potential_energy_of_its_highest_frame": {"r²SCAN": {"eV": 14.68}, "PBEsol": {"eV": 13.56, "percent_over_r²SCAN": -7.6}, "RPBE": {"eV": 13.66, "percent_over_r²SCAN": -7.0}, "HSE06": {"eV": 14.78, "percent_over_r²SCAN": 0.7}, "with_other_settings": {"r²SCAN on four k-points": {"eV": 14.69, "percent_over_r²SCAN": 0.0}}, "the_methods_agree_on_its_sign": true}, "energy_stored_in_the_relaxed_damage": {"r²SCAN": {"eV": 10.36}, "PBEsol": {"eV": 9.53, "percent_over_r²SCAN": -8.1}, "RPBE": {"eV": 9.62, "percent_over_r²SCAN": -7.1}, "HSE06": {"eV": 10.4, "percent_over_r²SCAN": 0.4}, "with_other_settings": {"r²SCAN on four k-points": {"eV": 10.36, "percent_over_r²SCAN": 0.0}}, "the_methods_agree_on_its_sign": true}, "spin": "In r²SCAN, a start from parallel moments on the atoms around the damage finds no lower state with spin."}, "projectiles_from_r²SCAN's_threshold_for_any_damage": {"about": "The least energy with which each could hand a free atom of this element 16.4 eV, in one head-on collision. These aren't a real ion's thresholds: it loses energy on its way in and pushes on several atoms at once, but in a compound can hand on more by way of another element's atom.", "ions_eV": {"H": 65.5, "He": 23.7, "B": 16.7, "F": 16.8, "Ar": 21.3, "As": 30.9, "Xe": 47.1}, "electron_keV": 95.7}, "structures": {"about": "Lengths are in Å, positions are Cartesian, and atoms are counted from 0.", "primitive_cell": {"symbols": ["Si", "Si", "Si", "Si", "Si", "Si", "N", "N", "N", "N", "N", "N", "N", "N"], "cell": [[7.6021, 0.0, 0.0], [-3.8011, 6.5836, 0.0], [0.0, 0.0, 2.9051]], "positions": [[-1.592, 5.0628, 2.1788], [5.3931, 1.5208, 0.7263], [3.5885, 3.9102, 0.7263], [0.2125, 2.6735, 2.1788], [1.3795, 5.431, 2.1788], [2.4215, 1.1527, 0.7263], [0.0, 4.3891, 2.1788], [3.8011, 2.1945, 0.7263], [2.3935, 0.2036, 2.1788], [1.4075, 6.38, 0.7263], [-2.428, 4.6126, 0.7263], [6.229, 1.9711, 2.1788], [2.7806, 4.409, 2.1788], [1.0204, 2.1746, 0.7263]]}, "struck_atom_of_the_primitive_cell": 8, "supercell_in_primitive_vectors": [[2, 1, 0], [1, -1, 1], [1, 0, -4]], "struck_atom_of_the_supercell": {"number": 8, "starts_at": [2.394, 0.204, 2.179]}, "supercell_after_the_kick_of_17.2_eV": {"symbols": ["Si", "Si", "Si", "Si", "Si", "Si", "N", "N", "N", "N", "N", "N", "N", "N", "Si", "Si", "Si", "Si", "Si", "Si", "N", "N", "N", "N", "N", "N", "N", "N", "Si", "Si", "Si", "Si", "Si", "Si", "N", "N", "N", "N", "N", "N", "N", "N", "Si", "Si", "Si", "Si", "Si", "Si", "N", "N", "N", "N", "N", "N", "N", "N", "Si", "Si", "Si", "Si", "Si", "Si", "N", "N", "N", "N", "N", "N", "N", "N", "Si", "Si", "Si", "Si", "Si", "Si", "N", "N", "N", "N", "N", "N", "N", "N", "Si", "Si", "Si", "Si", "Si", "Si", "N", "N", "N", "N", "N", "N", "N", "N", "Si", "Si", "Si", "Si", "Si", "Si", "N", "N", "N", "N", "N", "N", "N", "N", "Si", "Si", "Si", "Si", "Si", "Si", "N", "N", "N", "N", "N", "N", "N", "N", "Si", "Si", "Si", "Si", "Si", "Si", "N", "N", "N", "N", "N", "N", "N", "N", "Si", "Si", "Si", "Si", "Si", "Si", "N", "N", "N", "N", "N", "N", "N", "N", "Si", "Si", "Si", "Si", "Si", "Si", "N", "N", "N", "N", "N", "N", "N", "N", "Si", "Si", "Si", "Si", "Si", "Si", "N", "N", "N", "N", "N", "N", "N", "N"], "cell": [[11.4032, 6.5836, 0.0], [11.4032, -6.5836, 2.9051], [7.6021, 0.0, -11.6204]], "positions": [[-1.6, 5.06, 2.19], [5.41, 1.53, 0.73], [3.59, 3.91, 0.73], [0.17, 2.65, 2.17], [1.38, 5.41, 2.18], [2.42, 1.15, 0.73], [-0.01, 4.37, 2.18], [3.8, 2.18, 0.74], [-0.63, -1.04, 1.75], [1.44, 6.35, 0.73], [-2.43, 4.63, 0.72], [6.25, 1.99, 2.18], [2.78, 4.39, 2.18], [1.0, 2.13, 0.74], [6.01, 5.05, -6.54], [13.02, 1.53, -7.99], [11.2, 3.91, -8.0], [7.8, 2.65, -6.54], [8.98, 5.42, -6.55], [10.02, 1.15, -8.01], [7.61, 4.37, -6.55], [11.4, 2.18, -8.01], [9.99, 0.2, -6.55], [9.01, 6.37, -8.0], [5.17, 4.6, -7.99], [13.83, 1.97, -6.53], [10.39, 4.4, -6.55], [8.6, 2.13, -8.02], [6.01, 5.06, -3.63], [13.0, 1.52, -5.08], [11.2, 3.91, -5.09], [7.81, 2.67, -3.64], [8.98, 5.43, -3.65], [10.03, 1.16, -5.09], [7.6, 4.39, -3.65], [11.4, 2.2, -5.1], [10.0, 0.21, -3.63], [9.01, 6.37, -5.1], [5.17, 4.61, -5.09], [13.83, 1.97, -3.63], [10.38, 4.41, -3.64], [8.62, 2.16, -5.1], [5.99, 5.07, -0.74], [12.99, 1.53, -2.18], [11.17, 3.92, -2.17], [7.81, 2.68, -0.73], [8.92, 5.46, -0.76], [10.02, 1.16, -2.18], [7.57, 4.39, -0.77], [11.4, 2.21, -2.19], [10.01, 0.22, -0.72], [8.98, 6.39, -2.22], [5.16, 4.61, -2.19], [13.84, 1.98, -0.73], [10.34, 4.44, -0.75], [8.61, 2.17, -2.19], [6.04, 5.07, 2.17], [12.97, 1.57, 0.73], [11.15, 4.08, 0.77], [7.84, 2.72, 2.17], [9.06, 5.52, 2.11], [10.05, 1.2, 0.72], [7.64, 4.43, 2.15], [11.4, 2.27, 0.71], [10.02, 0.22, 2.17], [8.72, 6.46, 0.63], [5.17, 4.61, 0.72], [13.83, 1.98, 2.19], [10.29, 4.1, 2.37], [8.61, 2.18, 0.72], [13.62, 5.06, -6.54], [20.63, 1.48, -7.97], [18.81, 3.81, -7.85], [15.42, 2.67, -6.54], [16.59, 5.42, -6.54], [17.63, 1.13, -7.98], [15.21, 4.38, -6.54], [19.04, 2.12, -7.9], [17.59, 0.19, -6.52], [16.58, 6.38, -7.97], [12.79, 4.6, -8.0], [21.45, 1.96, -6.52], [17.99, 4.4, -6.46], [16.23, 2.16, -7.99], [13.61, 5.06, -3.63], [20.6, 1.51, -5.08], [18.8, 3.91, -5.03], [15.42, 2.67, -3.63], [16.58, 5.43, -3.63], [17.63, 1.15, -5.07], [15.2, 4.39, -3.63], [19.01, 2.19, -5.05], [17.6, 0.19, -3.62], [16.61, 6.37, -5.08], [12.78, 4.61, -5.09], [21.44, 1.96, -3.63], [17.99, 4.41, -3.59], [16.23, 2.17, -5.08], [13.64, 5.04, -0.74], [20.6, 1.52, -2.18], [18.8, 3.91, -2.15], [15.42, 2.67, -0.73], [16.6, 5.44, -0.73], [17.63, 1.15, -2.18], [15.23, 4.39, -0.75], [19.01, 2.19, -2.17], [17.58, 0.21, -0.72], [16.61, 6.38, -2.18], [12.78, 4.61, -2.18], [21.43, 1.98, -0.73], [18.0, 4.43, -0.71], [16.23, 2.17, -2.18], [13.58, 4.96, 2.18], [20.59, 1.52, 0.71], [18.8, 3.92, 0.74], [15.41, 2.68, 2.18], [16.59, 5.45, 2.18], [17.61, 1.16, 0.73], [15.2, 4.42, 2.2], [19.0, 2.2, 0.73], [17.53, 0.22, 2.17], [16.59, 6.39, 0.73], [12.87, 4.52, 0.7], [21.42, 1.97, 2.17], [17.99, 4.44, 2.18], [16.22, 2.21, 0.73], [21.22, 5.06, -6.52], [28.13, 1.54, -8.02], [26.39, 3.95, -7.98], [23.03, 2.68, -6.53], [24.18, 5.44, -6.53], [25.23, 1.16, -7.99], [22.81, 4.39, -6.53], [26.57, 2.25, -7.99], [25.15, 0.22, -6.54], [24.19, 6.39, -7.99], [20.38, 4.59, -7.97], [28.99, 1.97, -6.56], [25.59, 4.45, -6.53], [23.82, 2.2, -7.99], [21.22, 5.07, -3.62], [28.18, 1.51, -5.09], [26.39, 3.91, -5.08], [23.02, 2.68, -3.62], [24.19, 5.44, -3.62], [25.22, 1.15, -5.08], [22.81, 4.39, -3.62], [26.59, 2.2, -5.09], [25.18, 0.2, -3.63], [24.2, 6.39, -5.08], [20.39, 4.61, -5.07], [29.02, 1.97, -3.64], [25.59, 4.42, -3.63], [23.83, 2.19, -5.07], [21.22, 5.09, -0.71], [28.19, 1.51, -2.18], [26.39, 3.91, -2.18], [23.02, 2.68, -0.72], [24.19, 5.45, -0.72], [25.22, 1.15, -2.18], [22.81, 4.4, -0.71], [26.6, 2.19, -2.18], [25.19, 0.2, -0.72], [24.22, 6.39, -2.18], [20.38, 4.62, -2.17], [29.03, 1.97, -0.73], [25.58, 4.41, -0.73], [23.83, 2.18, -2.17], [21.22, 5.08, 2.18], [28.2, 1.52, 0.72], [26.39, 3.9, 0.72], [23.0, 2.66, 2.18], [24.19, 5.43, 2.17], [25.22, 1.15, 0.73], [22.81, 4.38, 2.19], [26.6, 2.19, 0.73], [25.2, 0.19, 2.2], [24.22, 6.4, 0.73], [20.39, 4.62, 0.73], [29.03, 1.97, 2.18], [25.59, 4.39, 2.18], [23.82, 2.17, 0.73]]}}, "run_times": ["r²SCAN relaxation of the crystal's own cell in VASP (14 atoms): 129 s on 16 vCPUs (Intel Xeon).", "r²SCAN relaxation in VASP (182 atoms): 429 s on 32 vCPUs (AMD EPYC).", "a leg of a r²SCAN trajectory in VASP, 7 runs (182 atoms): 922 to 3,664 s each on 32 vCPUs (AMD EPYC).", "r²SCAN relaxation after a trajectory, in VASP (182 atoms): 508 s on 32 vCPUs (AMD EPYC).", "single points in VASP (r²SCAN, PBEsol, RPBE), 3 runs (182 atoms): 253 to 2,126 s each on 32 vCPUs (AMD EPYC).", "single point in VASP (r²SCAN), 4 runs (182 atoms): 378 to 482 s each on 32 vCPUs (AMD EPYC).", "single points in VASP (r²SCAN, HSE06), 3 runs (182 atoms): 884 to 1,560 s each on 32 vCPUs (AMD EPYC, Intel Xeon).", "r²SCAN single point in VASP, with Bader's charges by critic2 (182 atoms): 214 s on 32 vCPUs (AMD EPYC)."]}